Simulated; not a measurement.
{"formula": "Rb5PaSe5", "space_group": "C2/m", "property": "refractive index and optical absorption", "method": {"name": "r²SCAN with spin–orbit coupling, by independent particles, with the shift that would give HSE06's gap without the coupling, and without excitons, local fields or phonons", "program": "dft", "known_error": "In our tests it missed 15 measured gaps of compounds of Tl, Pb or Bi by 0.4 eV on average, mostly too low, and eight refractive indices were 4% too high."}, "notes": ["Each transition is smeared by 0.1 eV, which limits how well an onset is placed.", "r²SCAN misplaces the f levels of Pa, so the transitions from or to them are unreliable.", "The remaining notes are on the crystal's structure and ground state.", "Few compounds of Pa have been made, so a missing competing phase is likelier than usual.", "The gap in r²SCAN+rVV10 is typically 20 to 30% too narrow, by our tests.", "With spin–orbit coupling a gap in r²SCAN+rVV10 is usually too narrow, so it needn't be nearer the real one than the gap without."], "structure": {"cell": {"a": 15.597, "b": 6.248, "c": 9.142, "beta": 110.53}, "sites": [["Rb", "2a", 0, 0, 0], ["Rb", "4i", 0.2982, 0, 0.1933], ["Rb", "4i", 0.3289, 0, 0.6697], ["Pa", "2c", 0, 0, 0.5], ["Se", "2d", 0, 0.5, 0.5], ["Se", "4i", 0.1318, 0, 0.3674], ["Se", "4i", 0.1365, 0, 0.7929]], "relaxed_in": "r²SCAN+rVV10", "starting_structure": "a calculated one from the Open Quantum Materials Database"}, "values": {"refractive_index_at_long_wavelengths": 2.05, "electronic_permittivity": 4.19, "refractive_index_at_589_nm": 2.26, "refractive_index_at_589_nm_by_polarisation": {"at 16° from a": 2.18, "at 37° from c": 2.21, "along b": 2.39}, "birefringence_at_long_wavelengths": 0.043, "birefringence_at_589_nm": 0.211, "abbe_number": null, "onset_of_direct_absorption_at_1_per_μm_eV": 2.37, "onset_above_band_gap_eV": 0.0, "onset_of_direct_absorption_at_10_per_μm_eV": 3.05, "direct_absorption_at_589_nm_per_μm": 0, "efficiency_of_an_ideal_solar_cell_0.5_μm_thick_by_direct_absorption_percent": 15.1}, "ground_state": {"method": "r²SCAN+rVV10", "program": "dft", "energy_above_hull_meV_per_atom": 63, "magnetic_order": "none"}, "notes_on_the_results": {"notes": ["Every transition is moved up by 0.86 eV, which without the coupling would make the least direct gap 2.62 eV, as in HSE06. The coupling narrows r²SCAN's least direct gap by 0.25 eV, to 1.50 eV, which the shift makes 2.37 eV. It narrows r²SCAN's band gap by 0.24 eV, and the same change turns the 2.62 eV in HSE06 into 2.37 eV.", "The polarisations' onsets lie close together: their spread, from where one reaches 1 per μm to where all do, is 0.01 eV.", "Up to 9 eV, the mean ε₂, smoothed by 0.1 eV, has peaks of 4.7 at 5.1 eV, 4.4 at 5.7 eV and 3.5 at 8.2 eV.", "The mean index rises by 0.1334 from 656 to 486 nm, for an Abbe number of 9.5, which doesn't count, since the crystal absorbs at or near those wavelengths.", "Sunlight (AM1.5G) offers 8.0 mA/cm² above the band gap of 2.37 eV, of which a film 500 nm thick on a mirror, with no reflection at its front, absorbs 8.0. With only the radiative loss of a perfect absorber with that gap, a film's efficiency would be 15.1%.", "Without the coupling, by the same functional and shift, absorption would reach 1 per μm at 2.62 eV, which is at its band gap of 2.62 eV; the spread between polarisations would be 0.09 eV; the index at 589 nm would be 2.24; a film's efficiency would be 10.4%."]}, "run_times": {"this_property": ["r²SCAN single point, 2 runs (11 atoms): 14 s (30 k-points) and 32 s (96 k-points) on 4 vCPUs (Intel Xeon).", "r²SCAN single point with band energies, 2 runs (11 atoms, 30 k-points): 7 s (bands at 53 k-points) and 23 s (bands at 75 k-points) on 16 vCPUs.", "HSE06 single point with band energies (11 atoms, 30 k-points, bands at 5 k-points): 6.2 min on 16 vCPUs (Intel Xeon).", "r²SCAN+SOC single point with band energies (11 atoms, 30 k-points, with a search for the band edges over many further k-points): 24 s on 16 vCPUs (Intel Xeon).", "r²SCAN+SOC single point with independent-particle optics (11 atoms, 72 k-points, 576-point k-mesh for the optics, 166 empty bands): 61 min on 16 vCPUs (Intel Xeon).", "r²SCAN single point with independent-particle optics (11 atoms, 72 k-points, 576-point k-mesh for the optics, 152 bands): 64 s on 16 vCPUs (Intel Xeon).", "r²SCAN single point with independent-particle optics (11 atoms, 45 k-points, 152 bands, k·p interpolation between the k-points): 1.7 min on 4 vCPUs (Intel Xeon).", "Together these used 19 vCPU-hours."]}}